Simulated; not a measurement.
{"formula": "BaLaCuSe3", "space_group": "Pnma", "property": "spin–orbit splittings at the band edges", "method": {"name": "r²SCAN with spin–orbit coupling", "program": "dft", "known_error": "In our tests on 11 semiconductors with no atom heavier than tellurium, r²SCAN's split-off energies were typically 5% under the measured ones (in Carrier and Wei, arXiv:cond-mat/0403409), while its gaps are usually too narrow, and its spin splittings have had only one test against measurement (Sakano et al., arXiv:1205.3005)."}, "notes": ["The bands, and so the gap, were made self-consistent with spin–orbit coupling, with no atom moved.", "The crystal has an inversion, which with time reversal keeps every level twofold, so no band's spins are split.", "The remaining notes are on the crystal's structure and ground state.", "A crystal with this formula and space group has been made, but this one began from another, predicted structure, and needn't have the same arrangement of atoms.", "r²SCAN+rVV10 puts Cu's and Ag's filled d levels too high, so such a compound's gap is typically 0.6 to 1.1 eV too narrow, and can close."], "values": {"r²SCAN_gap_without_the_coupling_eV": 1.15, "r²SCAN_gap_with_the_coupling_eV": 1.12, "valence_top_at": "Γ", "conduction_bottom_at": "Γ", "valence_spin_splitting_meV": 0, "valence_spin_splitting_coefficient_α_eV_Å": 0, "conduction_spin_splitting_meV": 0, "conduction_spin_splitting_coefficient_α_eV_Å": 0}, "structure": {"cell": {"a": 11.772, "b": 4.385, "c": 12.194}, "sites": [["Ba", "4c", 0.1863, 0.25, 0.0046], ["La", "4c", 0.013, 0.25, 0.6828], ["Cu", "4c", 0.2559, 0.25, 0.2909], ["Se", "4c", 0.1108, 0.25, 0.4404], ["Se", "4c", 0.2758, 0.25, 0.7026], ["Se", "4c", 0.4517, 0.25, 0.3533]], "relaxed_in": "r²SCAN+rVV10", "starting_structure": "a calculated one from the Open Quantum Materials Database"}, "ground_state": {"method": "r²SCAN+rVV10", "program": "dft", "energy_above_hull_meV_per_atom": 0, "magnetic_order": "none"}, "notes_on_the_results": {"notes": ["Without the coupling, neither edge is a threefold level that lies clear of the other bands, so no split-off energy is given."]}, "run_times": {"this_property": ["r²SCAN single point (24 atoms, 20 k-points): 44 s on 4 vCPUs (Intel Xeon).", "r²SCAN single point (24 atoms, 84 k-points): 9 s on 16 vCPUs (AMD EPYC).", "r²SCAN single point with band energies (24 atoms, 20 k-points, bands at 54 k-points): 13 s on 16 vCPUs (AMD EPYC).", "r²SCAN single point with band energies (24 atoms, 20 k-points, bands at 4 k-points): 33 s on 4 vCPUs (Intel Xeon).", "r²SCAN+SOC single point with band energies (24 atoms, 20 k-points, with a search for the band edges over many further k-points): 87 s on 16 vCPUs (Intel Xeon).", "Together these used 34 vCPU-minutes."]}}